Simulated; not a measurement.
{"subject": "Segregation of Sb in place of Si to the (114)[1-10] symmetric tilt boundary of WSi2 (C11b)", "series": ["Guests in place of Si at the (114)[1-10] symmetric tilt boundary of WSi2 (C11b), in which the guest changes", "Sb in place of Si at the grain boundaries of WSi2 (C11b), in which the boundary changes"], "method": "Plane-wave PAW r²SCAN, at a cutoff of 330 eV, with no spin–orbit coupling, zero-point energy or entropy. The periodic cell has 144 sites and one guest for every 0.82 nm² of the boundary, 9.1 Å from its images. Its size is fixed, and its second boundary, whose atoms are held, is 12.0 Å away. The learned potential PET-MAD proposed forms at the boundary from 63 starts. r²SCAN relaxed 7 of those forms, mostly the likeliest to be lowest. The perfect crystal, in a cell of 81 sites, was searched likewise. Throughout, the perfect crystal included, the guest replaces one Si atom. It may prefer another sort of site, which isn't compared here. A guest beside a vacancy wasn't tried, and a large one may lie lower there. Relaxations ran to 0.015 eV/Å, looser than the program's default, on 4 k-points with a Gaussian smearing of 0.25 eV. Each energy is a single point on 29 k-points, at a smearing of 0.15 eV, with a search for lower electronic states, extrapolated to no smearing. In those the program solves a few k-points and interpolates to the rest, which isn't its default, and the search's trials take a coarser mesh. The other cells' meshes are about as dense. The other methods are such single points on r²SCAN's lowest structures, scaled to their own volume of WSi2: PBEsol (330 eV, lengths × 0.9988) and RPBE (330 eV, lengths × 1.011). Neighbours are an element's atoms up to 1.25 times as far as its nearest. A segregation energy is a form's energy less that of the guest's lowest form in the perfect crystal, so a negative one means that the boundary binds it. The perfect crystal's lowest form was also relaxed in r²SCAN in a cell of 432 sites. That changes its lowest energy by -0.06 eV in r²SCAN, -0.04 eV in PBEsol and -0.04 eV in RPBE, and the segregation energies count from there. Whether the guest would dissolve or precipitate isn't tested.", "known_errors": "In our tests on 6 cases in conducting compounds, twice the area moved the lowest segregation energy by 0.03 eV on average (3% of the mean size, and at most 0.05 eV), and the change in the work of separation by 0.02 eV on average (2% of the mean size, and at most 0.03 eV). Harder searches on other potentials found a form over 0.05 eV lower, in the bulk or at the boundary, in 1 of 20 random cases, and on the faces in 1 of 20. The wider cells were of NiAl, RuAl and TiN, the searches were in those, ZrN and TaN, and neither had a silicide or an antisite. In MoSi2 and WSi2 a defect's energy can converge slowly with the cell's size. So a weak binding's sign may differ at a lower coverage. ", "lab_check": "Too few measurements could be compared to pass or fail our segregation energies in conducting compounds. Against the only one, a loosely measured free energy in NiAl, r²SCAN bound the guest too strongly, by 438% of the measured size.", "clean_boundary": {"method": "r²SCAN", "crystal": "C11b", "disorientation_deg": 81.48, "energy_J_m2": 2.038, "excess_volume_A": 0.17, "work_of_separation_J_m2": 3.56, "roomiest_hole_radius_A": 2.04, "roomiest_hole_radius_in_the_bulk_A": 1.74, "repeat_in_coincidence_cells": 1, "found_by": "A search of 1,028 trials on interatomic potentials, ranked by the learned PET-MAD, varied the grains' slide, the boundary's number of atoms and its repeat, at the crystal's composition. r²SCAN relaxed the lowest candidates, and this is the lowest of those that ended soundly, or the simplest that ties with it. Another form lies within 3% of its energy."}, "in_the_perfect_crystal": [{"form": "in place of Si", "r²SCAN": {"site_without_the_guest": {"neighbours": "9 Si at a mean 2.88 Å and 5 W at a mean 2.61 Å", "Voronoi_volume_A3": 13.4}, "guest_to_neighbours_A": {"W": [2.64, 2.68, 2.68, 2.68, 2.68], "Si": [2.69, 2.71, 2.71, 2.71, 2.71, 3.23, 3.23, 3.23, 3.23]}, "guest_Voronoi_volume_A3": 14.5, "largest_move_of_the_host_A": 0.1, "guest_Bader_charge_e": -0.04}}], "at_the_boundary": [{"form": "in place of Si, 1.9 Å from the plane", "such_places_per_nm2": 3.68, "r²SCAN": {"site_without_the_guest": {"neighbours": "5 W at a mean 2.63 Å and 7 Si at a mean 2.86 Å", "Voronoi_volume_A3": 14.5}, "guest_to_neighbours_A": {"W": [2.6, 2.67, 2.69, 2.81, 2.81], "Si": [2.75, 2.81, 2.83, 2.83, 2.86, 3.27, 3.29, 3.31, 3.33, 3.39]}, "guest_Voronoi_volume_A3": 15.9, "largest_move_of_the_host_A": 0.17, "guest_Bader_charge_e": -0.07, "segregation_energy_eV": -0.97}}, {"form": "in place of Si, 1.1 Å from the plane (the roomiest site)", "such_places_per_nm2": 3.68, "r²SCAN": {"site_without_the_guest": {"neighbours": "3 Si at a mean 2.56 Å and 5 W at a mean 2.61 Å", "Voronoi_volume_A3": 14.6}, "guest_to_neighbours_A": {"Si": [2.55, 2.78, 2.83, 3.08, 3.16], "W": [2.67, 2.74, 2.77, 2.82, 2.85]}, "guest_Voronoi_volume_A3": 16.8, "largest_move_of_the_host_A": 0.55, "guest_Bader_charge_e": -0.11, "segregation_energy_eV": -0.87}}, {"form": "in place of Si, 1.7 Å from the plane", "such_places_per_nm2": 3.68, "r²SCAN": {"site_without_the_guest": {"neighbours": "6 Si at a mean 2.62 Å and 4 W at a mean 2.60 Å", "Voronoi_volume_A3": 13.4}, "guest_to_neighbours_A": {"Si": [2.57, 2.74, 2.75, 2.75, 2.79, 2.82], "W": [2.62, 2.68, 2.69, 2.84]}, "guest_Voronoi_volume_A3": 15.5, "largest_move_of_the_host_A": 0.39, "guest_Bader_charge_e": -0.13, "segregation_energy_eV": -0.34}}, {"form": "in place of Si, 3.1 Å from the plane", "such_places_per_nm2": 3.68, "r²SCAN": {"site_without_the_guest": {"neighbours": "6 Si at a mean 2.69 Å and 5 W at a mean 2.62 Å", "Voronoi_volume_A3": 13.4}, "guest_to_neighbours_A": {"W": [2.66, 2.69, 2.69, 2.71, 2.74], "Si": [2.71, 2.71, 2.72, 2.75, 2.76, 3.08, 3.22, 3.22, 3.26]}, "guest_Voronoi_volume_A3": 14.8, "largest_move_of_the_host_A": 0.19, "guest_Bader_charge_e": -0.08, "segregation_energy_eV": -0.2}}, {"form": "in place of Si, 2.6 Å from the plane", "such_places_per_nm2": 3.68, "r²SCAN": {"site_without_the_guest": {"neighbours": "6 Si at a mean 2.69 Å and 5 W at a mean 2.61 Å", "Voronoi_volume_A3": 13.3}, "guest_to_neighbours_A": {"W": [2.68, 2.68, 2.7, 2.74, 2.74], "Si": [2.7, 2.71, 2.72, 2.73, 2.74, 3.17, 3.24, 3.32, 3.37]}, "guest_Voronoi_volume_A3": 15.0, "largest_move_of_the_host_A": 0.3, "guest_Bader_charge_e": -0.07, "segregation_energy_eV": -0.18}}, {"form": "in place of Si, 0.7 Å from the plane", "such_places_per_nm2": 3.68, "r²SCAN": {"site_without_the_guest": {"neighbours": "6 Si at a mean 2.59 Å and 4 W at a mean 2.60 Å", "Voronoi_volume_A3": 13.3}, "guest_to_neighbours_A": {"Si": [2.51, 2.56, 2.66, 2.73, 2.94, 2.97], "W": [2.64, 2.68, 2.73, 2.84]}, "guest_Voronoi_volume_A3": 15.5, "largest_move_of_the_host_A": 0.32, "guest_Bader_charge_e": -0.17, "segregation_energy_eV": -0.01}}, {"form": "in place of Si, 1.6 Å from the plane (the tightest site)", "such_places_per_nm2": 3.68, "r²SCAN": {"site_without_the_guest": {"neighbours": "4 Si at a mean 2.48 Å and 5 W at a mean 2.61 Å", "Voronoi_volume_A3": 13.1}, "guest_to_neighbours_A": {"Si": [2.5, 2.56, 2.71, 2.72, 2.96], "W": [2.68, 2.68, 2.71, 2.72, 2.72]}, "guest_Voronoi_volume_A3": 14.9, "largest_move_of_the_host_A": 0.29, "guest_Bader_charge_e": -0.16, "segregation_energy_eV": 0.32}}], "lowest_form": {"segregation_energy_eV": {"r²SCAN": -0.97, "PBEsol": -0.91, "RPBE": -0.9}, "agreement": "The methods agree on the sign. In r²SCAN, PBEsol and RPBE the boundary binds the guest. They span 0.07 eV, or 7% of the largest."}, "cohesion": {"method": "The cell is parted at the weakest cut that was found for the clean boundary (others may be as weak) by 13 Å of vacuum, with a dipole correction, and relaxed. The change in the work of separation is the guest's energy on the faces less that in its lowest form at the boundary (Rice and Wang's measure), so a positive one strengthens it and a negative one embrittles it. This is ideal brittle parting, with no plasticity, and it matters only as far as the guest gathers there. r²SCAN relaxed 4 of the potential's forms on the faces.", "lab_check": "Too few measurements could be compared to pass or fail our changes to cohesion in conducting compounds. r²SCAN had the right sign for 0 of 2 guests that mechanical tests find to strengthen NiAl's boundaries, or for 2 of 2 with the guest left where the cut finds it. No other compound was checked.", "with_the_guest_in_its_lowest_form_on_or_just_under_either_face": {"form": "in the outermost plane of a face that ends in Si, with one Si site left empty on the other face", "r²SCAN": {"site_without_the_guest": {"neighbours": "1 Si at a mean 2.32 Å and 3 W at a mean 2.58 Å"}, "guest_to_neighbours_A": {"Si": [2.79, 2.79, 2.86, 2.97, 3.36, 3.36], "W": [2.84, 2.98]}, "largest_move_of_the_host_A": 0.21, "guest_Bader_charge_e": 0.08, "change_in_work_function_eV": 0.0, "segregation_energy_eV": -3.49}, "change_in_work_of_separation_eV_per_guest": {"r²SCAN": -2.52, "PBEsol": -2.58, "RPBE": -2.43}, "at_this_coverage": {"r²SCAN": {"J_m2": -0.49, "percent_of_the_clean_work": -13.9}}, "agreement": "The methods agree on the sign. In r²SCAN, PBEsol and RPBE it lowers the work of separation of the boundary. They span 0.15 eV, or 6% of the largest."}, "with_the_guest_left_where_that_cut_finds_it": "the same form"}, "structure": {"about": "The lowest form at the boundary, relaxed in r²SCAN, in Å, from the guest outwards. The boundary is normal to z.", "cell": [[6.813, -5.988, 0.0], [6.813, 5.988, 0.0], [0.0, 0.0, 24.01]], "atoms": "Sb 0.00 0.00 0.00; W -2.37 -0.77 0.78; W 2.43 -0.79 0.75; W -0.07 -2.58 -0.77; Si -0.02 2.74 0.22; W -0.57 1.18 2.49; Si 2.35 0.90 -1.26; W -0.03 1.76 -2.19; Si -2.36 0.92 -1.25; Si 1.97 1.67 1.15; Si -0.03 -0.83 -2.74; Si 2.24 -1.65 -1.71; Si -0.80 -1.37 2.89; Si -2.32 -1.65 -1.69; Si -2.62 1.70 1.15; Si 1.13 -2.43 2.07; Si 2.22 -3.33 0.19; Si -2.32 -3.32 0.22; W 2.21 3.46 -0.74; W -2.32 3.47 -0.74; W 1.55 -0.62 3.93; Si -1.17 3.58 2.06; Si 1.61 1.91 3.51; W 2.25 0.04 -3.69; W -2.29 0.04 -3.68; Si -0.33 -4.32 1.14; Si -4.58 0.01 -0.14; Si 4.59 0.02 -0.11; Si -0.02 -3.38 -3.19; Si -0.04 4.35 -1.71; Si 2.24 2.62 -3.17; Si -2.29 2.62 -3.17; Si -0.02 0.89 -4.66; Si -3.48 -2.47 2.09; W 4.08 1.12 2.39; Si -2.87 1.91 3.52; Si 3.75 -1.37 2.91; Si -0.69 0.23 4.90; W -3.00 -0.62 3.93; Si -0.02 -5.10 -1.25; W 0.04 5.23 0.72; Si -0.64 2.82 4.43; Si 4.52 -0.80 -2.69; W 4.53 1.76 -2.20; Si -4.57 -0.80 -2.69; W -4.58 1.75 -2.21; Si 2.25 -2.53 -4.19; Si -2.30 -2.53 -4.18; Si -0.61 -4.07 3.50; Si -0.02 3.45 -4.18; W -0.02 -1.68 -5.17; W -4.97 1.11 2.35; Si 1.45 4.61 2.88; Si 1.64 -3.18 4.40; W -0.67 -2.34 5.37; Si -2.91 -3.19 4.41; Si 1.58 1.07 5.91; Si 3.85 0.23 4.88; Si 2.24 1.74 -5.67; Si -2.30 1.74 -5.67; Si 4.52 0.88 -4.66; Si 2.25 -0.81 -6.12; Si -2.29 -0.81 -6.12; Si -4.57 0.88 -4.66; Si -2.96 1.07 5.91; W 1.60 3.65 5.38; Si 1.59 -1.48 6.35; W -0.02 -5.95 -3.70; W 3.86 -2.33 5.38; W 4.52 -1.68 -5.16; W -4.56 -1.68 -5.16; Si -0.03 -4.25 -5.68; W -0.03 2.59 -6.65; Si -0.01 0.03 -7.14; Si -5.23 0.23 4.87; Si -2.95 -1.49 6.36; W -0.69 1.93 6.88; W 6.08 -0.61 3.92; Si -0.69 -0.63 7.37; Si -0.69 -4.92 5.91; W 2.24 -3.40 -6.65; W -2.30 -3.40 -6.65; Si -0.68 4.50 6.36; Si -0.02 5.18 -6.12; Si -0.07 -2.56 -7.63; W 3.85 1.93 6.86; W 1.58 -4.05 6.86; Si 3.85 -0.63 7.37; W -2.24 0.88 -8.10; Si 4.53 0.03 -7.14; W 2.31 0.88 -8.10; Si -4.55 0.03 -7.15; Si 1.58 2.79 7.85; W 1.58 0.21 8.33; Si -0.69 -3.21 7.84; Si 2.21 3.43 -7.62; Si -2.34 3.43 -7.62; Si -2.96 2.78 7.85; W -2.96 0.21 8.33; Si 2.19 -1.65 -8.51; Si -2.36 -1.65 -8.51; Si -5.23 -0.63 7.37; Si 0.11 1.63 -9.13; Si 1.58 -2.36 8.86; Si -0.69 1.05 9.35; Si -0.09 4.34 -8.51; W 0.03 -5.11 -8.10; Si -0.69 3.63 8.86; Si -2.96 -2.36 8.86; W -0.22 -0.88 -9.62; W -0.70 -1.50 9.83; Si 3.85 1.05 9.34; Si -4.44 1.63 -9.13; W 6.12 0.21 8.33; Si 4.65 1.63 -9.13; Si -1.78 2.69 -10.00; Si 0.50 -3.29 -10.00; W 4.33 -0.88 -9.62; Si 1.59 1.89 10.32; W 3.84 -1.50 9.83; Si 2.77 2.69 -10.00; Si -5.23 1.05 9.34; W -4.76 -0.88 -9.62; Si -2.95 1.89 10.32; Si 1.56 -0.64 10.78; W 1.57 4.49 9.83; Si -0.68 -4.10 10.31; Si 1.92 -1.39 -10.87; Si -2.99 -0.64 10.78; Si -2.62 -1.39 -10.87; W 1.49 1.02 -11.27; W -0.66 2.77 11.29; W -3.05 1.02 -11.27; Si -0.35 4.59 -10.87; W 1.61 -3.22 11.29; Si -0.73 0.24 11.92; Si -0.71 5.35 10.78; Si -0.68 -2.40 -11.81; W -2.93 -3.22 11.29; W -0.78 -4.96 -11.27; Si 1.59 3.58 -11.81; Si 3.81 0.24 11.92; Si 3.86 -2.40 -11.81; Si -5.27 0.24 11.92"}, "run_times": ["relaxations with the learned potential PET-MAD, which propose the guest's sites, 3 runs (81 to 144 atoms): 42 to 225 s each on 16 vCPUs (AMD EPYC, Intel Xeon).", "r²SCAN relaxation, 20 runs (81 to 144 atoms): 39 to 1,945 s each on 8 vCPUs (AMD EPYC, Intel Xeon).", "r²SCAN single point, with a search for lower electronic states, in the DFT code, 4 runs (81 atoms): 181 to 266 s each on 8 vCPUs (AMD EPYC).", "PBEsol stresses of the perfect crystal, for its lattice, in the DFT code (3 atoms): 22 s on 16 vCPUs (AMD EPYC).", "PBEsol single point, with a search for lower electronic states, in the DFT code, 4 runs (81 atoms): 87 to 118 s each on 8 vCPUs (AMD EPYC).", "RPBE stresses of the perfect crystal, for its lattice, in the DFT code (3 atoms): 25 s on 16 vCPUs (AMD EPYC).", "RPBE single point, with a search for lower electronic states, in the DFT code, 4 runs (81 atoms): 89 to 165 s each on 8 vCPUs (AMD EPYC).", "r²SCAN single point, with a search for lower electronic states, in the DFT code, 2 runs (144 atoms): 22 to 30 s each on one H200.", "r²SCAN single point, with a search for lower electronic states, in the DFT code, 9 runs (144 atoms): 222 to 883 s each on 16 vCPUs (AMD EPYC, Intel Xeon).", "PBEsol single point, with a search for lower electronic states, in the DFT code, 2 runs (144 atoms): 179 to 395 s each on 16 vCPUs (Intel Xeon, Intel Xeon 6975P-C).", "PBEsol single point, with a search for lower electronic states, in the DFT code, 4 runs (144 to 432 atoms): 15 to 29 s each on one H100.", "RPBE single point, with a search for lower electronic states, in the DFT code, 2 runs (144 atoms): 180 to 532 s each on 16 vCPUs (AMD EPYC, Intel Xeon Platinum 8488C).", "RPBE single point, with a search for lower electronic states, in the DFT code, 2 runs (144 atoms): 16 to 23 s each on one H200.", "r²SCAN relaxation (432 atoms): 20 s on one H100.", "r²SCAN single point, with a search for lower electronic states, in the DFT code, 2 runs (432 atoms): 41 to 51 s each on one H100.", "RPBE single point, with a search for lower electronic states, in the DFT code, 2 runs (432 atoms): 23 to 31 s each on one H100."]}